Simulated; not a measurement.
{"formula": "Bi2SiO5", "space_group": "Cmc2_1", "property": "point defect", "of": {"defect": "Pb on Bi's site"}, "method": {"name": "HSE06 supercell at one k-point, with the atoms held where r²SCAN left them after a search in PBEsol, and corrected for its size", "program": "VASP 6.6.1, with our DFT code for the band gap and the permittivities, and pydefect 0.10.1 for the correction", "known_error": "Only two deep acceptors' levels were checked, which were 0.06 and 0.13 eV deeper than measured; it binds localised holes less deeply than our study in r²SCAN, by up to 2 eV in the widest gaps."}, "notes": ["Charges from +1 to −1 were calculated, in a supercell of 64 atoms whose images lie 9.7 Å apart. There, at one mean-value k-point, away from Γ, VASP relaxed seven defect structures with PBEsol, and then, with r²SCAN, the best at each charge that the defect held. A relaxation stops, often at its first step in the second functional, once it is predicted to gain under 4 meV more in the first or 8 meV in the second, and that gain is counted. One that runs out of steps may have up to 50 meV left. The size correction (after Kumagai and Oba) uses a static permittivity of 16 to 46 by axis.", "Spin–orbit coupling is left out, and could move a level in the 6p shell of Pb by half an eV or more, though hardly one in its 6s shell.", "Only the nearest neighbours are listed, so longer bonds may be left out.", "In such a compound of Bi, HSE06's gap may be too wide as well as too narrow, and the levels' depths err with it.", "The remaining notes are on the crystal's structure and ground state.", "With spin–orbit coupling a gap in r²SCAN is usually too narrow, so it needn't be nearer the real one than the gap without."], "caution": "Some of these results are doubtful; see the notes after them.", "values": {"host_band_gap_eV": 4.02, "stable_charges": [1, -1], "transition_levels": [{"charges": "+1/-1", "above_valence_band_eV": 1.02, "below_conduction_band_eV": 3.0}]}, "structure": {"cell": {"a": 15.236, "b": 5.49, "c": 5.34}, "sites": [["Bi", "8b", 0.1654, 0.2186, 0], ["Si", "4a", 0, 0.3223, 0.4382], ["O", "4a", 0, 0.4777, 0.7036], ["O", "8b", 0.0909, 0.1741, 0.4179], ["O", "8b", 0.2512, 0.4864, 0.2248]], "relaxed_in": "r²SCAN", "starting_structure": "a calculated one from the Materials Project"}, "ground_state": {"method": "r²SCAN", "program": "our DFT code", "energy_above_hull_meV_per_atom": 11, "magnetic_order": "none"}, "notes_on_the_results": {"notes": ["VASP then ran HSE06 on four of the defect's structures and on the perfect cell, with the atoms held. Those are the states that were stable in r²SCAN or might become so, and the hybrid hasn't tested any other charge. The valence-band top is the perfect cell's highest level, moved by r²SCAN's step from its k-point to the true top, and the gap of 4.0 eV is HSE06's by our DFT code. These values leave out spin–orbit coupling, which narrows the ground state's gap by 0.35 eV.", "As the Fermi level rises through the gap, the defect's charge goes from +1 to −1. (+1/−1) lies 1.02 eV above the valence-band top and 3.00 eV below the conduction-band bottom. It takes more than one electron at once (negative U), and there the charge 0 lies 0.11 eV higher.", "Counting from the valence-band top, the study from r²SCAN's energies, in the same gap, has (+1/0) unsettled at 0.99 eV; (0/−1) at 1.10 eV. That study's energy at a charge of 0 isn't plain r²SCAN's, whose self-interaction tends to spread a carrier. The trapped hole's energy is taken from its orbital, as calculated in the same structure without that carrier.", "At a charge of −1, it has 6 O at 2.38 to 2.65 Å, where Bi had 6 O at 2.16 to 2.55 Å. At a charge of +1, it has 6 O at 2.14 to 2.36 Å, where Bi had 6 O at 2.16 to 2.55 Å.", "With self-interaction taken out, the study in r²SCAN traps a hole 1.10 eV from the valence-band top, at a charge of 0. Methods can differ by half an eV or more on such a carrier, even on one structure.", "The remaining notes are on the crystal's structure and ground state.", "Without spin–orbit coupling, a wide gap in r²SCAN of an oxide of Bi is typically within about 10% of the measured edge of absorption."]}, "run_times": {"this_property": ["Our DFT code, HSE06 single point (16 atoms, 24 k-points): 20 s on 16 vCPUs (AMD EPYC).", "Our DFT code, r²SCAN single point with band energies (16 atoms, 100 k-points, bands at 4 k-points): 19 s on 4 vCPUs (AMD EPYC).", "Our DFT code, r²SCAN DFPT Γ-point phonons, permittivity and Born charges with their ground state (16 atoms, 36 k-points, 36-point k-mesh for the density and further k-points of its own for the field's response): 72 s on 4 vCPUs (AMD EPYC 9R05).", "Our DFT code, r²SCAN DFPT Γ-point phonons with their ground state (16 atoms, 200 k-points): 54 s on 16 vCPUs (AMD EPYC).", "pydefect, finite-size charge corrections, 15 runs: 2 to 5 s each on 4 vCPUs, summing to 41 s.", "Its runs, timed or not, include those on the perfect crystal, and the semilocal search for the defect's structures."]}}